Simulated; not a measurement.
{"formula": "Ti5Mn4Sn", "space_group": "P4/mmm", "property": "magnetic moments under pressure", "method": {"name": "r²SCAN, from cells of slightly less and more volume with the shape and atoms relaxed, at 0 K", "program": "dft", "known_error": "In our tests of r²SCAN on three strongly magnetic metals, the net moment's fall with pressure was within 12% of the measured one in two of them, but three times too small in YFe₂, and in 29 crystals whose d ln m/d ln V was 1 or more, another meta-GGA found no magnetic order in half, and typically differed by a factor of two in the rest."}, "notes": ["r²SCAN can give V, Cr or Mn moments that are too large, or that the real metal lacks, and may then make it far too soft. In one test, on ten metals in which a third or more of the atoms were of those elements and had at least 1 μB, three bulk moduli were 24 to 43% below the measured ones, and the rest within 18%.", "The values leave out spin–orbit coupling.", "The remaining notes are on the crystal's structure and ground state.", "r²SCAN can give a metal moments that are too large, or that the real one lacks, and can choose the wrong order.", "r²SCAN's large moments on Mn made several metals' volumes over 5% too large in our tests."], "caution": "The crystal's structure or ground state is in some doubt; see the notes after the results.", "values": {"log_moment_slope_with_log_volume": 2.03, "hydrostatic_bulk_modulus_GPa": 71.5}, "structure": {"cell": {"a": 3.189, "c": 15.46}, "sites": [["Ti", "1a", 0, 0, 0], ["Ti", "2g", 0, 0, 0.1973], ["Ti", "2g", 0, 0, 0.3812], ["Mn", "2h", 0.5, 0.5, 0.0972], ["Mn", "2h", 0.5, 0.5, 0.294], ["Sn", "1d", 0.5, 0.5, 0.5]], "relaxed_in": "r²SCAN", "starting_structure": "a calculated one from the Alexandria database"}, "ground_state": {"method": "r²SCAN", "program": "dft", "energy_above_hull_meV_per_atom": 69, "magnetic_order": "antiferromagnetic", "kind_of_order_is_decided_in_this_method": false}, "notes_on_the_results": {"notes": ["With 2% less and more volume (steps of 0.02 in ln V), and the shape and atoms relaxed, in the same magnetic order, the pressure changes by +1.48 and −1.39 GPa, which is a bulk modulus of 71.5 GPa. Each 1% of volume changes a by 0.45% and c by 0.10%.", "The integral of the spin density's size, which is 1.90 μB per atom, changes by −4.26% when squeezed and by +3.84% when stretched, so d ln m/d ln V is 2.03.", "The remaining notes are on the crystal's structure and ground state.", "The magnetic order is undecided, since the lowest states are too close to rank with confidence."]}, "run_times": {"this_property": ["r²SCAN relaxation in a fixed cell, 7 runs (20 atoms, 288 k-points, spin-polarised): from 21 s (1 step) to 83 s (3 steps) on 16 vCPUs, summing to 6.1 min."]}}